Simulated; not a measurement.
{"formula": "La4Ru2Rh", "space_group": "Fdd2", "property": "plasma frequency and Fermi velocity", "method": {"name": "r²SCAN", "program": "The DFT code and BoltzTraP2 26.3.1", "known_error": "In our tests on 28 metals, its plasma frequencies missed the measured ones by 13% in the median and were mostly too high, most of all in the magnets Fe and FeSn, at 1.7 and 2.6 times the measured."}, "notes": ["BoltzTraP2 interpolated the bands from 476 irreducible k-points. The sums over the Fermi surface are at 300 K, without spin–orbit coupling. The plasma frequency is Drude's, unscreened. All electrons are taken to have one mean free path λ, which isn't calculated. Correlations that make electrons heavier are left out."], "values": {"plasma_frequency_eV": 1.82, "rms_fermi_velocity_1e5_m_per_s": 2.07, "resistivity_times_mean_free_path_1e-16_ohm_m2": 33.5, "lowest_plasma_frequency_eV": 1.64, "highest_plasma_frequency_eV": 2.04, "resistivity_times_mean_free_path_along_best_axis_1e-16_ohm_m2": 26.6, "resistivity_times_mean_free_path_along_worst_axis_1e-16_ohm_m2": 42.0}, "structure": {"cell": {"a": 12.79, "b": 12.819, "c": 8.81}, "sites": [["La", "16b", 0.0592, 0.13, 0], ["La", "16b", 0.1178, 0.42, 0.8513], ["Ru", "16b", 0.0389, 0.1843, 0.2786], ["Rh", "8a", 0, 0, 0.7176]], "relaxed_in": "r²SCAN", "starting_structure": "a calculated one from the Alexandria database"}, "ground_state": {"method": "r²SCAN", "program": "dft", "energy_above_hull_meV_per_atom": 77, "magnetic_order": "none"}, "notes_on_the_results": {"notes": ["The plasma frequency is 2.04 eV along a, 1.77 along c and 1.64 along b, with a root mean square of 1.82. On their own k-mesh, these sums have 0.76 states per eV and atom at the Fermi level.", "The resistivity times λ is 26.6 × 10⁻¹⁶ Ω m² along a, 35.7 along c and 42.0 along b, with a harmonic mean of 33.5.", "The remaining notes are on the crystal's structure and ground state.", "The crystal's relaxation began in space group Cc with 14 atoms in the primitive cell, and ended within 0.03 Å of the higher symmetry of space group Fdd2."]}, "run_times": {"this_property": ["r²SCAN single point with band energies, 5 runs (14 atoms, 5×5×5 k-mesh): from 36 s (bands at 68 k-points) to 2.6 min (bands at 320 k-points) on 16 vCPUs, summing to 6.7 min.", "BoltzTraP2, band interpolation and Boltzmann transport, 3 runs (14 atoms, 7 bands): from 2 s (68 irreducible k-points) to 3 s (476 irreducible k-points) on 4 vCPUs (AMD EPYC), summing to 8 s.", "Together these used 1.8 vCPU-hours."]}}